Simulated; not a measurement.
{"formula": "YbHAt", "space_group": "P4/nmm", "property": "effective masses", "method": {"name": "r²SCAN+rVV10 without spin–orbit coupling or phonons, as the bare bands' conductivity masses, averaged over each edge's carriers at 300 K", "program": "The DFT code and BoltzTraP2 26.3.1"}, "notes": ["A carrier's mass is the harmonic mean over directions.", "The distance to the next band is the least at one k-point, among the states within 0.1 eV of the edge.", "Spin–orbit coupling on its heavy atoms can change the masses markedly.", "Values are capped at 50 mₑ. A heavier mass is only rough, and the interpolation's noise can make it far too light.", "The remaining notes are on the crystal's structure and ground state.", "Nearly all the compounds of At from which the hull is built are copies of like elements' compounds, so a missing competing phase is likelier than usual.", "r²SCAN puts ytterbium's filled 4f states too high, so the real gap may be much wider than r²SCAN's.", "The ground state's two gaps alone don't show whether spin–orbit coupling has inverted the bands.", "With spin–orbit coupling a gap in r²SCAN+rVV10 is usually too narrow, unless the bands are inverted, so it needn't be nearer the real one than the gap without."], "caution": "Some of these results are doubtful; see the notes after them.", "structure": {"origin_choice": 2, "cell": {"a": 4.013, "c": 8.939}, "sites": [["Yb", "2c", 0.25, 0.25, 0.1262], ["H", "2a", 0.75, 0.25, 0], ["At", "2c", 0.25, 0.25, 0.6839]], "relaxed_in": "r²SCAN+rVV10", "starting_structure": "a guess, made by putting other elements into another crystal's structure, with its cell estimated from like compounds, by learned potentials and a fit to DFT's volumes"}, "values": {"electron_mass_mₑ": 0.47, "electron_masses_by_direction_mₑ": {"in the ab plane": 0.49, "along c": 0.43}, "electron_density_of_states_mass_mₑ": 0.75, "effective_density_of_conduction_states_at_300_K_per_cm3": 1.6e+19, "conduction_bottom_at": "M", "distance_to_the_next_conduction_band_eV": 0.0, "hole_mass_mₑ": "over 50", "hole_masses_by_direction_mₑ": {"in the ab plane": "over 50", "along c": "over 50"}, "hole_density_of_states_mass_mₑ": "over 50", "valence_top_at": "Z", "distance_to_the_next_valence_band_eV": 0.0}, "ground_state": {"method": "r²SCAN+rVV10", "program": "dft", "energy_above_hull_meV_per_atom": 0, "magnetic_order": "none"}, "notes_on_the_results": {"notes": ["Two bands meet at the conduction bottom, to within 5 meV.", "Holes, whose edge lies at Z: 54 mₑ in the ab plane and 200 along c, with a harmonic mean of 71. Their density-of-states mass, with all bands and valleys, is 55 mₑ. At the edge's own wavevector, the next band lies 0.03 eV lower. Among the states within 0.1 eV of the edge, that vertical distance falls to zero.", "The gap of these bands, 0.43 eV, is well under HSE06's, 2.20, so their edges may be other states than the real ones, or have other shapes.", "A check of the slopes at some points suggests that the interpolation makes the holes about 9% too heavy.", "r²SCAN+rVV10 puts ytterbium's filled 4f states too high, so the holes here may be theirs where a real crystal's aren't.", "The remaining notes are on the crystal's structure and ground state.", "One compound that might be among its lowest competing phases, Yb₆At₁₃ (structure by analogy, space group P-1, with 38 atoms in its primitive cell), went uncalculated, so the energy above the hull may be too low.", "r²SCAN binds trivalent Yb too weakly, by about 0.6 eV for each Yb atom beyond its usual error, and divalent YbCl₂ by 0.4, in our tests against measurement. Spin–orbit coupling, left out unless a result names it, is strong in At. In our r²SCAN tests it raised four astatides' formation energies by 0.2 eV per At atom, lowered KAtF₄'s by as much, and narrowed the astatides' gaps by up to 0.9 eV."], "on_the_method": {"known_error": "We have no test on bands as narrow as its holes', whose masses depend strongly on the functional, and whose real carriers often hop as small polarons."}}, "run_times": {"this_property": ["r²SCAN+rVV10 single point with band energies, 5 runs (6 atoms, 192 k-points): from 27 s (bands at 1 k-point) to 40 s (bands at 98 k-points) on 4 vCPUs (Intel Xeon), summing to 2.8 min.", "r²SCAN+rVV10 single point with band energies, 2 runs (6 atoms, 192 k-points, bands at 320 k-points): 14 to 20 s each on 16 vCPUs (Intel Xeon).", "BoltzTraP2, band interpolation and Boltzmann transport (6 atoms, 16 bands, 213 irreducible k-points): 19 s on 4 vCPUs (AMD EPYC).", "Together these used 22 vCPU-minutes."]}}